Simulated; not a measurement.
{"formula": "Ti2Ru", "space_group": "Cmcm", "property": "Mössbauer parameters", "of": {"nucleus": "99Ru"}, "method": {"name": "r²SCAN", "program": "dft", "known_error": "In our tests its isomer shifts missed 11 measured ones by 0.06 mm/s on average, of a range of 1.9."}, "notes": ["The parameters are for atoms at rest. Velocities are for the γ ray of 89.4 keV. The coupling is eQVzz, for the excited level's tabulated quadrupole moment Q of +231 mb (Stone, IAEA, INDC(NDS)-0833, 2021).", "The isomer shift is against Ru metal, from the density at the nucleus by a straight line that is fitted to the measured shifts of 11 sites. Four of those are complex ions, which we calculated in salts of our own choice. We haven't compared this nucleus's calculated couplings with measured ones."], "structure": {"cell": {"a": 3.091, "b": 13.306, "c": 4.43}, "sites": [["Ti", "4c", 0, 0.08, 0.25], ["Ti", "4c", 0, 0.7637, 0.25], ["Ru", "4c", 0, 0.4191, 0.25]], "relaxed_in": "r²SCAN", "starting_structure": "a calculated one from the Open Quantum Materials Database"}, "values": {"sites": {"Ru": {"isomer_shift_mm_per_s": 0.09, "quadrupole_coupling_mm_per_s": -0.18, "Vzz_1e21_V_per_m2": -2.29, "asymmetry": 0.41, "Vzz_axis": "along c"}}}, "ground_state": {"method": "r²SCAN", "program": "dft", "energy_above_hull_meV_per_atom": 1, "magnetic_order": "none"}, "notes_on_the_results": {"notes": ["By Löwdin's projections, Ru's d orbitals hold 7.45 electrons, and dxy + dx²−y² − (dxz + dyz)/2 − dz² is −0.01, with z along the axis of Vzz. These counts move charge from anions to cations, so they compare only between sites with like neighbours, and to about 0.03 electron. A positive imbalance makes Vzz more positive, but uneven p orbitals, which aren't counted, often outweigh it."]}, "run_times": {"this_property": ["r²SCAN single point with electric field gradients (6 atoms, 4,500 k-points): 17 s on 16 vCPUs (AMD EPYC).", "r²SCAN single point with electric field gradients (6 atoms, 2,058 k-points): 28 s on 4 vCPUs (AMD EPYC).", "r²SCAN single point (6 atoms, 972 k-points): 22 s on 4 vCPUs (AMD EPYC).", "Together these used 7.9 vCPU-minutes."]}}